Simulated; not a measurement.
{"material": "amorphous SiO₂/largely crystalline HfO₂ with an oxide layer of 50% Ca and 50% Pb", "family": "dipole layers between amorphous silica and largely crystalline hafnia", "design": {"dopant": "Ca", "codopant": "Pb", "share": 50}, "added_cations_1e14_per_cm2": {"Ca": 3.63, "Pb": 3.63}, "method": "Learned potentials made this structure. NEP89 quenched the two films, and PET-MAD relaxed them, and then, with every mass set to 25 u, melted the middle of the stack at 5000 K, held it at 3200 K for 4.5 ps, cooled it to 1400 K in 9 ps and then to 100 K, and relaxed it. r²SCAN at 500 eV (PAW, Γ point, dipole correction) then relaxed it for up to 12 steps, towards 0.12 eV/Å. Atoms tagged 0 stayed where the potentials put them, and those tagged 2 moved as one body. The undoped stacks' and crystalline oxides' values were calculated beforehand in the DFT code, with the same PAW files. A threshold shift is the vacuum step of a blank, which is the same stack with a layer of HfO₂, less this stack's.", "check_against_measurements": "This method missed its check: for six elements, differences between mean shifts were 0.32 V off, where 0.25 was allowed and predicting no change gives 0.44. That supports a large change's direction, and not its size. The other quantities are unchecked. No measured shift was compared for Ca. No measured shift was compared for Pb.", "limits": "There is no silicon channel, gate metal or fixed charge, and the layer was put at the interface by hand. The potentials have no explicit long-range electrostatics. PET-MAD's energies favour large dipoles more than r²SCAN's do, so it probably exaggerates differences between layers. The slab's free faces can set its gap. The melt's height is fixed by an assumed volume for each oxide, which the added thickness mostly repeats.", "note": "This is one small glass. Its step scatters from glass to glass by 0.6 to 1.2 V, depending on the layer, so only the mean of many is a prediction. A state's shares are as the DFT code divides it among the atoms, and another division would give other shares.", "zero_of_the_shifts": "The blank only adds HfO₂ to HfO₂, which should shift nothing, yet its vacuum step lies 0.26 ± 0.05 V from that of the stack with no layer, for an unknown cause. So the zero of these shifts is unsure by about that much, and those from the blank were mostly more negative than the measured ones.", "threshold_shift_of_all_cells_V": {"mean": -0.841, "standard_error": 0.073, "cells": 128, "mean_from_the_stack_with_no_layer": -0.576}, "r2SCAN": {"vacuum_step_hafnia_less_silica_eV": -0.721, "slab_gap_eV": 3.786, "highest_filled_state_shares": {"O": 0.79, "Si": 0.0, "Hf": 0.02, "Ca": 0.01, "Pb": 0.17}, "lowest_empty_state_shares": {"O": 0.43, "Si": 0.02, "Hf": 0.06, "Ca": 0.03, "Pb": 0.46}, "threshold_shift_V": -0.254, "largest_force_left_eV_per_angstrom": 0.114, "dopants": {"Ca": {"effective_coordination_number": 4.59, "oxygen_bond_angstrom": 2.362, "share_of_its_oxygens_on_Si": 0.33, "share_of_its_oxygens_on_Hf": 0.73}, "Pb": {"effective_coordination_number": 3.5, "oxygen_bond_angstrom": 2.343, "share_of_its_oxygens_on_Si": 0.33, "share_of_its_oxygens_on_Hf": 0.75}}, "Si_O_Si_bridges": 45, "oxygens_on_one_Si": 6, "O_O_bonds": 0}, "structure_from_the_learned_potentials": {"cell_angstrom": [10.5, 10.5, 29.0], "elements": "O O O O O O Si O Si Si Si O O O O O Si Si Si O O O O O O Si Si Si O O O Si O O O O Si O O O O Si O O O O Si Si O O Si Si O O Si O O O O O Si Si Si Si O O O Si O O O Si O O Hf O O Hf O Hf O O O Hf O Hf O O O O Hf O Hf Hf Hf Hf O O O O O O Hf O O O Hf O Hf O O O O Hf O O Hf Hf O O O Hf O O Hf O Hf O O O Hf Hf O O O Hf Hf O O O O Hf O O Ca Ca O Pb O Pb O O Pb Pb O O O Ca Ca O", "tags": "1011100110110100010100100110001000010111100100001000111100111110010101012111221222212211122121112112112221111211222212122112211221112212211122211111111111111111", "positions_angstrom": [[8.04, 2.731, 9.763], [5.072, 6.774, 6.391], [5.332, 6.467, 10.009], [8.058, 0.27, 17.554], [1.334, 8.483, 11.792], [7.881, 7.636, 6.054], [1.552, 8.604, 6.397], [7.442, 8.075, 10.711], [3.936, 5.671, 9.81], [4.148, 9.952, 6.229], [7.881, 9.605, 11.112], [2.967, 6.651, 10.721], [2.979, 3.093, 6.298], [3.631, 10.232, 12.766], [3.766, 5.393, 8.121], [9.77, 1.144, 8.486], [4.413, 2.364, 6.53], [6.932, 0.557, 13.684], [8.202, 1.289, 8.89], [3.798, 4.304, 10.701], [1.189, 4.68, 7.88], [5.832, 3.13, 6.222], [1.344, 0.574, 11.82], [2.469, 7.542, 7.261], [9.342, 5.638, 5.333], [1.449, 7.017, 11.131], [2.978, 0.782, 11.735], [9.357, 4.074, 5.78], [6.7, 7.83, 8.246], [0.802, 9.751, 7.26], [0.746, 6.857, 9.704], [0.252, 5.694, 8.741], [4.373, 0.968, 5.682], [9.897, 6.681, 7.741], [2.63, 5.498, 5.798], [7.653, 5.541, 9.852], [3.447, 0.871, 8.683], [3.353, 4.519, 13.491], [0.567, 9.754, 9.728], [3.416, 2.241, 12.232], [0.587, 6.13, 12.165], [7.42, 2.819, 6.502], [1.883, 1.278, 8.5], [9.12, 4.235, 11.791], [0.444, 3.66, 5.692], [4.423, 2.023, 8.118], [1.805, 4.212, 6.423], [0.62, 0.262, 8.499], [6.924, 10.129, 12.314], [3.784, 10.035, 7.822], [9.432, 7.019, 6.201], [6.34, 7.835, 6.668], [7.006, 2.132, 13.493], [9.978, 4.541, 9.512], [6.829, 6.962, 9.657], [3.891, 8.65, 14.807], [8.34, 2.939, 5.094], [7.462, 1.465, 7.435], [8.191, 0.068, 14.599], [3.611, 0.533, 10.26], [0.128, 4.582, 12.375], [8.585, 4.22, 10.212], [3.975, 10.212, 14.347], [3.541, 6.37, 6.846], [8.438, 3.956, 7.178], [7.7, 0.049, 9.786], [2.795, 9.296, 5.524], [2.995, 3.805, 12.086], [5.598, 9.187, 6.104], [9.414, 9.708, 11.696], [0.24, 7.899, 5.657], [0.495, 9.779, 11.323], [7.804, 3.036, 21.888], [0.106, 4.438, 13.985], [5.112, 4.709, 17.743], [3.101, 0.636, 15.335], [7.803, 10.037, 21.889], [3.965, 1.282, 22.385], [4.693, 9.864, 17.891], [1.299, 6.531, 23.48], [7.847, 1.284, 23.845], [10.331, 6.533, 22.087], [10.33, 3.033, 22.088], [7.443, 2.64, 19.85], [2.594, 4.782, 23.857], [1.3, 3.031, 23.481], [9.208, 5.95, 17.756], [0.016, 9.49, 16.829], [6.545, 0.812, 19.739], [7.847, 4.784, 23.844], [6.554, 3.031, 23.475], [5.787, 3.433, 19.145], [9.217, 4.782, 22.373], [10.21, 4.316, 18.703], [2.908, 2.878, 19.524], [0.162, 7.573, 17.632], [0.153, 1.282, 23.901], [0.864, 6.007, 19.105], [6.784, 8.318, 15.729], [5.407, 1.281, 23.906], [8.012, 5.024, 15.467], [3.716, 6.235, 18.012], [1.3, 10.031, 23.481], [0.153, 4.783, 23.902], [2.553, 6.535, 21.899], [0.289, 4.021, 16.722], [7.395, 6.614, 16.617], [8.835, 4.917, 20.228], [8.148, 9.988, 19.475], [10.33, 10.031, 22.09], [3.792, 8.326, 20.286], [6.606, 6.048, 18.435], [5.078, 10.032, 22.093], [6.554, 6.53, 23.474], [2.594, 1.285, 23.858], [5.406, 8.28, 23.906], [7.985, 6.815, 19.706], [9.217, 1.282, 22.373], [1.008, 3.118, 19.54], [2.552, 3.036, 21.898], [7.804, 6.535, 21.888], [8.528, 9.399, 16.169], [9.06, 1.168, 20.243], [2.595, 8.284, 23.855], [3.966, 8.281, 22.384], [9.318, 8.336, 20.241], [9.979, 5.453, 15.555], [5.407, 4.781, 23.906], [7.846, 8.283, 23.843], [8.556, 3.125, 18.3], [2.689, 6.593, 19.686], [5.063, 9.871, 19.756], [0.152, 8.28, 23.903], [5.078, 3.031, 22.093], [3.428, 3.533, 17.593], [6.554, 10.03, 23.475], [9.218, 8.281, 22.373], [8.374, 8.205, 17.992], [6.65, 8.577, 19.892], [5.468, 5.96, 15.976], [5.078, 6.531, 22.092], [3.965, 4.781, 22.385], [2.552, 10.038, 21.899], [5.843, 3.228, 16.293], [3.537, 8.216, 16.98], [2.463, 4.696, 15.743], [1.802, 8.299, 18.58], [5.556, 7.459, 14.043], [3.55, 4.762, 20.211], [1.062, 1.081, 16.434], [9.233, 7.408, 15.669], [5.54, 0.202, 14.509], [5.99, 4.027, 14.113], [8.11, 2.464, 16.198], [1.163, 6.566, 16.215], [2.304, 1.148, 18.188], [3.816, 1.134, 20.262], [1.676, 10.198, 19.814], [4.483, 1.407, 16.995], [1.378, 3.749, 11.755]]}, "structure_after_r2SCAN": {"cell_angstrom": [10.5, 10.5, 29.0], "elements": "O O O O O O Si O Si Si Si O O O O O Si Si Si O O O O O O Si Si Si O O O Si O O O O Si O O O O Si O O O O Si Si O O Si Si O O Si O O O O O Si Si Si Si O O O Si O O O Si O O Hf O O Hf O Hf O O O Hf O Hf O O O O Hf O Hf Hf Hf Hf O O O O O O Hf O O O Hf O Hf O O O O Hf O O Hf Hf O O O Hf O O Hf O Hf O O O Hf Hf O O O Hf Hf O O O O Hf O O Ca Ca O Pb O Pb O O Pb Pb O O O Ca Ca O", "tags": "1011100110110100010100100110001000010111100100001000111100111110010101012111221222212211122121112112112221111211222212122112211221112212211122211111111111111111", "positions_angstrom": [[8.01, 2.692, 9.75], [5.072, 6.774, 6.391], [5.32, 6.495, 10.002], [7.909, -0.377, 17.269], [1.278, 8.384, 11.812], [7.881, 7.636, 6.054], [1.552, 8.604, 6.397], [7.637, 7.929, 10.585], [3.958, 5.629, 9.808], [4.148, 9.952, 6.229], [7.917, 9.483, 10.996], [2.952, 6.538, 10.749], [2.979, 3.093, 6.298], [3.686, 10.028, 12.606], [3.766, 5.393, 8.121], [9.77, 1.144, 8.486], [4.413, 2.364, 6.53], [6.896, 0.068, 13.565], [8.202, 1.289, 8.89], [3.901, 4.217, 10.631], [1.189, 4.68, 7.88], [5.832, 3.13, 6.222], [1.376, 0.483, 11.854], [2.469, 7.542, 7.261], [9.342, 5.638, 5.333], [1.435, 6.918, 11.165], [3.008, 0.686, 11.729], [9.357, 4.074, 5.78], [6.7, 7.83, 8.246], [0.802, 9.751, 7.26], [0.741, 6.832, 9.725], [0.252, 5.694, 8.741], [4.373, 0.968, 5.682], [9.897, 6.681, 7.741], [2.63, 5.498, 5.798], [7.572, 5.426, 9.791], [3.447, 0.871, 8.683], [3.31, 4.484, 13.357], [0.626, 9.742, 9.722], [3.428, 2.15, 12.249], [0.579, 5.98, 12.158], [7.42, 2.819, 6.502], [1.883, 1.278, 8.5], [9.143, 4.126, 11.719], [0.444, 3.66, 5.692], [4.423, 2.023, 8.118], [1.805, 4.212, 6.423], [0.62, 0.262, 8.499], [6.814, 9.803, 12.126], [3.784, 10.035, 7.822], [9.432, 7.019, 6.201], [6.34, 7.835, 6.668], [7.067, 1.638, 13.435], [9.94, 4.538, 9.457], [6.841, 6.894, 9.609], [3.826, 8.125, 14.462], [8.34, 2.939, 5.094], [7.462, 1.465, 7.435], [8.178, -0.514, 14.373], [3.621, 0.518, 10.24], [0.192, 4.396, 12.239], [8.568, 4.174, 10.17], [3.969, 9.713, 14.165], [3.541, 6.37, 6.846], [8.438, 3.956, 7.178], [7.72, -0.002, 9.726], [2.795, 9.296, 5.524], [3.029, 3.718, 11.978], [5.598, 9.187, 6.104], [9.416, 9.686, 11.631], [0.24, 7.899, 5.657], [0.509, 9.716, 11.314], [7.773, 2.266, 21.571], [0.233, 4.022, 13.797], [5.067, 4.001, 17.494], [3.063, 0.034, 15.204], [7.772, 9.268, 21.571], [3.934, 0.513, 22.068], [4.603, 9.124, 17.59], [1.269, 5.762, 23.163], [7.816, 0.515, 23.528], [10.301, 5.764, 21.769], [10.3, 2.264, 21.771], [7.437, 1.883, 19.539], [2.564, 4.012, 23.539], [1.269, 2.262, 23.164], [9.116, 5.32, 17.544], [-0.081, 8.896, 16.719], [6.485, 0.065, 19.458], [7.816, 4.014, 23.526], [6.523, 2.261, 23.158], [5.792, 2.67, 18.816], [9.186, 4.013, 22.056], [10.175, 3.655, 18.45], [2.859, 2.137, 19.231], [0.04, 6.98, 17.519], [0.123, 0.512, 23.584], [0.791, 5.349, 18.884], [6.746, 7.679, 15.358], [5.377, 0.511, 23.589], [7.985, 4.428, 15.179], [3.561, 5.513, 17.61], [1.269, 9.261, 23.164], [0.122, 4.013, 23.585], [2.523, 5.766, 21.582], [0.284, 3.438, 16.487], [7.295, 6.004, 16.323], [8.753, 4.154, 19.939], [8.064, 9.247, 19.164], [10.299, 9.262, 21.772], [3.803, 7.524, 19.978], [6.517, 5.358, 18.14], [5.047, 9.262, 21.776], [6.523, 5.761, 23.157], [2.564, 0.516, 23.54], [5.376, 7.511, 23.589], [7.893, 6.075, 19.418], [9.186, 0.513, 22.056], [0.976, 2.478, 19.279], [2.521, 2.267, 21.58], [7.774, 5.766, 21.571], [8.462, 8.765, 15.91], [9.048, 0.387, 19.921], [2.564, 7.515, 23.538], [3.936, 7.512, 22.066], [9.299, 7.561, 19.874], [9.955, 4.905, 15.376], [5.376, 4.012, 23.589], [7.815, 7.514, 23.525], [8.592, 2.396, 18.034], [2.655, 5.869, 19.37], [4.985, 9.12, 19.451], [0.122, 7.511, 23.586], [5.047, 2.262, 21.776], [3.405, 2.801, 17.32], [6.523, 9.261, 23.158], [9.187, 7.512, 22.055], [8.21, 7.559, 17.684], [6.596, 7.831, 19.632], [5.402, 5.34, 15.691], [5.048, 5.761, 21.774], [3.934, 4.012, 22.067], [2.521, 9.268, 21.582], [5.844, 2.639, 16.038], [3.296, 7.595, 16.642], [2.464, 4.256, 15.636], [1.738, 7.644, 18.395], [5.403, 6.787, 13.734], [3.577, 4.042, 19.86], [1.009, 0.499, 16.205], [9.186, 6.81, 15.456], [5.525, -0.288, 14.425], [6.023, 3.527, 13.92], [8.144, 1.837, 15.915], [1.095, 6.054, 16.067], [2.21, 0.475, 17.967], [3.782, 0.382, 19.952], [1.493, 9.551, 19.563], [4.563, 0.738, 16.783], [1.447, 3.673, 11.489]]}, "run_times": ["melt and quench of 2 cells with the learned potential PET-MAD, 64 runs (160 atoms): 2,418 to 5,605 s each on 4 vCPUs (AMD EPYC, Intel Xeon).", "r²SCAN relaxation, 128 runs (160 atoms): 101 to 1,026 s each on 16 vCPUs (AMD EPYC, Intel Xeon).", "HSE06 single point, 4 runs (160 atoms): 413 to 654 s each on 16 vCPUs (AMD EPYC)."]}